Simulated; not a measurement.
{"formula": "CeNCl", "space_group": "R-3m", "property": "refractive index and optical absorption", "method": {"name": "r²SCAN+rVV10 by independent particles, moved to HSE06's gap, without excitons, local fields, phonons or spin–orbit coupling", "program": "dft", "known_error": "In our tests on 54 crystals with direct gaps over 1.2 eV, it missed the refractive index measured below the gap by 3% on average, while Abbe numbers were about a quarter too high, and absorption near the edge was often only half the measured."}, "notes": ["Local fields would lower the index and the absorption most for light polarised perpendicular to its layers. In our tests on four layered semiconductors, that index less the one within the layers was 0.2 to 0.6 too high, so a large birefringence may be half the real one, and a small one many times too small or of the wrong sign. r²SCAN+rVV10 misplaces the f levels of Ce, so the transitions from or to them are unreliable.", "The onsets share the error of HSE06's gap. In our three tests on gaps that end in an empty f level, HSE06 without spin–orbit coupling lay 0 to 1.1 eV above the measured optical gap.", "Coordinates of k are in the reciprocal axes of the conventional cell.", "The remaining notes are on the crystal's structure and ground state.", "The gap in r²SCAN+rVV10 is typically 20 to 30% too narrow, by our tests."], "caution": "Some of these results are doubtful; see the notes after them.", "structure": {"cell": {"a": 3.891, "c": 28.073}, "sites": [["Ce", "6c", 0, 0, 0.2175], ["N", "6c", 0, 0, 0.1363], ["Cl", "6c", 0, 0, 0.385]], "relaxed_in": "r²SCAN+rVV10", "starting_structure": "a calculated one from the Alexandria database"}, "values": {"refractive_index_at_long_wavelengths": 2.52, "electronic_permittivity": 6.34, "refractive_index_at_589_nm": 2.98, "refractive_index_at_589_nm_by_polarisation": {"across c": 3.04, "along c": 2.84}, "birefringence_at_long_wavelengths": 0.131, "birefringence_at_589_nm": 0.201, "abbe_number": null, "onset_of_direct_absorption_at_1_per_μm_eV": 2.3, "onset_above_band_gap_eV": 0.1, "onset_of_direct_absorption_at_10_per_μm_eV": 2.34, "direct_absorption_at_589_nm_per_μm": 0, "efficiency_of_an_ideal_solar_cell_0.5_μm_thick_by_direct_absorption_percent": 15.8}, "ground_state": {"method": "r²SCAN+rVV10", "program": "dft", "energy_above_hull_meV_per_atom": 61, "magnetic_order": "none"}, "notes_on_the_results": {"notes": ["Every transition is moved up by 0.97 eV, which makes the least direct gap 2.24 eV, as in HSE06. The band gap in HSE06 is 2.19 eV, and without phonons nothing is absorbed between the two.", "The transition across r²SCAN+rVV10's least direct gap, at a point near k = (0.33, 0.33, 0), is forbidden or nearly so: its Kane energy 2|p|²/m is under 0.01 eV. No transition at that point up to 3.0 eV higher has a mean Kane energy of 1 eV. But absorption is strong just above that gap, so the transition across the least direct gap doesn't describe the edge.", "The polarisations' onsets lie close together: their spread, from where one reaches 1 per μm to where all do, is 0.01 eV.", "Up to 9 eV, the mean ε₂, smoothed by 0.1 eV, has peaks of 9.1 at 3.0 eV and 3.9 at 7.6 eV.", "The mean index rises by 0.2810 from 656 to 486 nm, for an Abbe number of 7.0, which doesn't count, since the crystal absorbs at or near those wavelengths.", "Sunlight (AM1.5G) offers 10.8 mA/cm² above the band gap of 2.19 eV, of which a film 500 nm thick on a mirror, with no reflection at its front, absorbs 9.1 by direct transitions. With only the radiative loss of a perfect absorber with that gap, a film's efficiency would be 15.8%.", "Spin–orbit coupling, which is left out, narrows the band gap by 0.06 eV, and may move the onsets by as much.", "The remaining notes are on the crystal's structure and ground state.", "The crystal lies 61 meV per atom above another structure of this formula, one built by analogy with a form of UNCl, in space group P4/nmm."]}, "run_times": {"this_property": ["HSE06 single point with band energies (6 atoms, 121 k-points, bands at 4 k-points): 49 s on 16 vCPUs (Intel Xeon).", "r²SCAN+rVV10 single point with independent-particle optics (6 atoms, 147 k-points, 73 bands, k·p interpolation between the k-points): 49 s on 4 vCPUs (Intel Xeon).", "r²SCAN+rVV10 single point with independent-particle optics (6 atoms, 147 k-points, 1 k-point for the optics, 34 empty bands): 17 s on 4 vCPUs (Intel Xeon).", "Together these used 17 vCPU-minutes."]}}